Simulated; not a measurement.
{"formula": "Cs5Br4F", "space_group": "I4", "property": "electric field gradients and quadrupole couplings", "method": {"name": "r²SCAN+rVV10", "program": "dft", "known_error": "In our tests on 74 crystals, 83 quadrupole couplings of various elements lay typically 10% from the measured ones, and within 25% four times in five, though small ones can be far off."}, "notes": ["The gradients are for atoms at rest. Vzz is the tensor's principal value of largest size. A coupling is the size of eQVzz/h, for the isotope's tabulated quadrupole moment Q (Stone, IAEA, INDC(NDS)-0833, 2021). A site's number counts its element's sites in the structure's order.", "The remaining notes are on the crystal's structure and ground state.", "The gap of a halide in r²SCAN+rVV10 is typically 25 to 35% too narrow, by our tests."], "values": {"sites": {"Cs1": {"Vzz_1e21_V_per_m2": 4.47, "asymmetry": 0.0, "isotope": "133Cs", "quadrupole_coupling_size_MHz": 0.37, "highest_NQR_line_MHz": 0.079}, "Cs2": {"Vzz_1e21_V_per_m2": -1.42, "asymmetry": 0.6, "isotope": "133Cs", "quadrupole_coupling_size_MHz": 0.118, "highest_NQR_line_MHz": 0.024}, "Br": {"Vzz_1e21_V_per_m2": -1.62, "asymmetry": 0.55, "Vzz_axis": "at right angles to c", "isotope": "79Br", "quadrupole_coupling_size_MHz": 12.1, "highest_NQR_line_MHz": 6.35}, "F": {"Vzz_1e21_V_per_m2": -0.033, "asymmetry": 0.0}}}, "structure": {"cell": {"a": 10.933, "c": 7.131}, "sites": [["Cs", "2a", 0, 0, 0], ["Cs", "8c", 0.0901, 0.2648, 0.4429], ["Br", "8c", 0.0859, 0.3042, 0.9402], ["F", "2a", 0, 0, 0.4032]], "relaxed_in": "r²SCAN+rVV10", "starting_structure": "a calculated one from the Alexandria database"}, "ground_state": {"method": "r²SCAN+rVV10", "program": "dft", "energy_above_hull_meV_per_atom": 69, "magnetic_order": "none"}, "notes_on_the_results": {"notes": ["By Löwdin's projections, Br's p orbital along the axis of Vzz holds 1.81 electrons, and the two across it 1.81 each on average. These counts move charge from anions to cations, so they compare only between sites with like neighbours, and to about 0.03 electron. In our tests an imbalance of under 0.2 electron followed the gradient poorly."]}, "run_times": {"this_property": ["r²SCAN+rVV10 single point with electric field gradients (10 atoms, 96 k-points): 58 s on 4 vCPUs (Intel Xeon).", "r²SCAN+rVV10 single point (10 atoms, 96 k-points): 58 s on 4 vCPUs (Intel Xeon).", "Together these used 7.7 vCPU-minutes."]}}